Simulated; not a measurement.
{"formula": "Hg3BeSe4", "space_group": "I-42m", "property": "quasiparticle band gap", "method": {"name": "G₀W₀ from HSE06, without phonons or spin–orbit coupling, but for the values that name the coupling", "program": "dft", "known_error": "In our tests on six crystals whose gaps in r²SCAN are too narrow to start from, G₀W₀ from HSE06 without spin–orbit coupling was 0.1 to 0.5 eV wider than the measured gap."}, "notes": ["For the gap with spin–orbit coupling, each band edge is moved as the coupling moves it in r²SCAN.", "The DFT code gives the quasiparticle levels, and our own scripts extrapolate them in plane waves and k-points and interpolate them onto a denser mesh of k-points."], "values": {"band_gap_eV": 1.06, "gap_type": "direct", "valence_top_at": "Γ", "conduction_bottom_at": "Γ", "least_direct_gap_eV": 1.06, "numerical_error_eV": 0.07, "quasiparticle_weight_at_valence_top": 0.76, "quasiparticle_weight_at_conduction_bottom": 0.78, "gap_between_the_same_states_in_HSE06_eV": 0.8, "gap_between_the_same_states_with_bare_exchange_eV": 5.7, "band_gap_with_spin_orbit_eV": 0.97, "least_direct_gap_with_spin_orbit_eV": 0.97}, "structure": {"cell": {"a": 5.894, "c": 11.666}, "sites": [["Hg", "2a", 0, 0, 0], ["Hg", "4d", 0, 0.5, 0.25], ["Be", "2b", 0, 0, 0.5], ["Se", "8i", 0.2191, 0.2191, 0.3886]], "relaxed_in": "r²SCAN+rVV10", "starting_structure": "a calculated one from the Alexandria database"}, "ground_state": {"method": "r²SCAN+rVV10", "program": "dft", "energy_above_hull_meV_per_atom": 38, "band_gap_eV": 0.3, "band_gap_with_spin_orbit_eV": 0.2, "magnetic_order": "none"}, "notes_on_the_results": {"notes": ["On 64 k-points, with the screening and the empty bands cut off at 100 eV, G₀W₀'s gap is an unconverged 0.93 eV. Extrapolating the mesh, from 32 and 64 points, changes that by +0.06 eV. Extrapolating the basis, by runs with harder PAW files and cutoffs of up to 260 eV on a coarser mesh, and by a remainder that is fitted to higher cutoffs in small cells, changes it by +0.08 eV. The numerical error is about ±0.07 eV, mostly from the k-mesh.", "With the coupling, r²SCAN's least direct gap is 0.24 eV. Its bands are taken not to be inverted, since the states on the gap's two sides don't exchange their weights on the elements."]}, "run_times": {"this_property": ["G₀W₀@HSE06 quasiparticle energies with their ground state, 5 runs (8 atoms): from 21 s (4 k-points, 559 bands, 105 eV screening cutoff) to 77 s (4×4×4 k-mesh, 523 bands, 100 eV screening cutoff) on 16 vCPUs (AMD EPYC), summing to 4.2 min.", "G₀W₀@HSE06 quasiparticle energies with their ground state (8 atoms, 4 k-points, 523 bands, 100 eV screening cutoff): 14 s on 4 vCPUs (AMD EPYC).", "r²SCAN+rVV10 single point with band energies (8 atoms, 147 k-points, bands at 10 k-points): 12 s on 4 vCPUs (Intel Xeon Platinum 8488C).", "r²SCAN single point, 2 runs (8 atoms): 8 s (200 k-points) and 11 s (75 k-points) on 4 vCPUs.", "r²SCAN single point with band energies, 4 runs (8 atoms): from 7 s (75 k-points, bands at 8 k-points) to 18 s (147 k-points, bands at 3 k-points) on 4 vCPUs (Intel Xeon), summing to 56 s.", "r²SCAN+SOC single point with band energies (8 atoms, 75 k-points, with a search for the band edges over many further k-points): 3 s on one H100 GPU.", "r²SCAN+SOC single point with band energies (8 atoms, 75 k-points, bands at 8 k-points): 19 s on 4 vCPUs (AMD EPYC 9R45).", "Together these used 75 vCPU-minutes and 3 s of an H100."]}}